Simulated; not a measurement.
{"formula": "Ba2Ni5Ge4", "space_group": "C2/m", "property": "orbital make-up of the electronic states", "method": {"name": "r²SCAN, with Löwdin's projections of the states", "program": "our DFT code", "known_error": "In our tests on 61 crystals, our DFT code and VASP agreed within 0.05 eV on a centre and 1 point on a share nine times in ten, but another choice of orbitals often changes a share by 10 to 60% of itself, and typically moves a centre by 0.1 eV, or by 0.3 for an early metal's d and 0.7 for a metal's p."}, "notes": ["Our DFT code projects the states on free atoms' orbitals, made orthogonal by Löwdin's method, and our own script averages over energy, so counts and shares are approximate.", "A shell's centre is the mean energy of the middle 80% of its filled states, over all its element's atoms, and its marks are the means around their 10% and 90% points. Its count includes its share of the bonds, so a formally empty shell has one too.", "Energies are from the Fermi level, and states are counted down to −12 eV, or −17 for Ba 5p, Ge 4s and Ge 4p. A shell may have gaps between its marks, so its centre is a mean and needn't be a level. Weight in a distant band can pull a mark far out, and the centre too.", "Densities of states are of both spins, and are converged to about 5%, except beside narrow peaks and in dips. Those at the Fermi level are averaged over about 0.1 eV, so beside a steep edge they take in its tail.", "The rest of the states lies in shells that aren't named, such as most elements' outer s, or in no orbital, as between the atoms. Most metals' empty p shells aren't projected on, so their neighbours' counts and shares take in part of that weight.", "The empty d shell of Ba is projected on for the shares, and not for the counts.", "The d shell of Ba is wide enough to take in part of the neighbours' states, so its weight at the Fermi level can be too high.", "These states are calculated without spin–orbit coupling, which would split Ba 5p."], "caution": "The crystal's structure or ground state is in some doubt; see the notes after the results.", "values": {"filled_shells": {"Ba 5p": {"electrons_per_atom": 6.0, "centre_eV": -13.78, "lower_mark_eV": -14.1, "upper_mark_eV": -13.1}, "Ni 3d": {"electrons_per_atom": 8.9, "centre_eV": -2.06, "lower_mark_eV": -3.6, "upper_mark_eV": -0.9}, "Ge 4s": {"electrons_per_atom": 1.6, "centre_eV": -8.91, "lower_mark_eV": -10.7, "upper_mark_eV": -4.9}, "Ge 4p": {"electrons_per_atom": 3.4, "centre_eV": -3.1, "lower_mark_eV": -5.9, "upper_mark_eV": -0.8}}, "states_at_the_fermi_level_per_eV_per_atom": 0.6, "mean_states_per_eV_per_atom_in_ranges_from_the_fermi_level": {"−1.5 to 0 eV": 1.06, "−0.3 to 0 eV": 0.63, "0 to 0.3 eV": 0.57, "0 to 1.5 eV": 0.45}, "shares_at_the_fermi_level_percent": {"Ni 3d": 50, "Ge 4p": 28, "Ba 5d": 14, "Ge 4s": 2, "the rest": 6}, "states_at_the_fermi_level_per_eV_per_atom_of_its_element": {"Ba 5d": 0.46, "Ni 3d": 0.65, "Ge 4s": 0.04, "Ge 4p": 0.46}}, "structure": {"cell": {"a": 12.461, "b": 4.019, "c": 9.578, "beta": 118.68}, "sites": [["Ba", "4i", 0.3244, 0, 0.3568], ["Ni", "2a", 0, 0, 0], ["Ni", "4i", 0.1639, 0, 0.9255], ["Ni", "4i", 0.4651, 0, 0.8078], ["Ge", "4i", 0.0323, 0, 0.3022], ["Ge", "4i", 0.3562, 0, 0.9485]], "relaxed_in": "r²SCAN", "starting_structure": "a calculated one from the Materials Project"}, "ground_state": {"method": "r²SCAN", "program": "our DFT code", "energy_above_hull_meV_per_atom": 2, "magnetic_order": "none"}, "notes_on_the_results": {"notes": ["Within 1.5 eV of the Fermi level the density of states, per eV and atom and averaged over about 0.1 eV, is highest (2.06) at −1.20 eV. Within 1.5 eV of the Fermi level it is lowest (0.38) at +1.25 eV.", "The remaining notes are on the crystal's structure and ground state.", "Learned potentials relaxed some other structures of this formula and put them higher, and DFT didn't calculate them, so one may still be lower."]}, "run_times": {"this_property": ["Our DFT code, r²SCAN single point with density of states, 2 runs (11 atoms, 10×10×10 k-mesh, 18×18×18 k-mesh for the density of states): 2.7 to 2.9 min each on 16 vCPUs (AMD EPYC).", "Of these, the runs added for the analysis of the shells (methods run: r²SCAN) used 43 vCPU-minutes.", "Of these, the runs added for the analysis of the Fermi level (methods run: r²SCAN) used 47 vCPU-minutes.", "A calculation may also rest on runs that weren't added for it."]}}